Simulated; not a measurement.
{"formula": "Hg2CdSe2S", "space_group": "Cmc2_1", "property": "electronic permittivity and Born charges", "method": {"name": "HSE06 perturbation theory, with the ions held, on the structure from r²SCAN+rVV10", "program": "dft", "known_error": "In our tests of HSE06 on 19 crystals without moments, the electronic permittivity was typically 2% from the measured one, and at worst 35% too low."}, "notes": ["The structure's stability wasn't tested in HSE06."], "caution": "Some of these results are doubtful; see the notes after them.", "values": {"electronic_permittivity": null, "refractive_index": null, "principal_refractive_indices": null, "birefringence": null, "reflectance_below_the_gap": null, "electronic_polarisability_Å3_per_formula_unit": null, "electronic_permittivity_tensor": null, "born_charges_e": null}, "structure": {"cell": {"a": 12.823, "b": 7.397, "c": 6.99}, "sites": [["Hg", "8b", 0.1622, 0.1732, 0], ["Cd", "4a", 0, 0.3433, 0.4815], ["Se", "8b", 0.1637, 0.1685, 0.618], ["S", "4a", 0, 0.3398, 0.1191]], "relaxed_in": "r²SCAN+rVV10", "starting_structure": "a calculated one from the Alexandria database"}, "ground_state": {"method": "r²SCAN+rVV10", "program": "dft", "energy_above_hull_meV_per_atom": 39, "magnetic_order": "none"}, "notes_on_the_results": {"notes": ["The numbers that follow are only as calculated, and are too unsure to count as results. The response to a field didn't converge with the k-points of our usual mesh, and no finer one was run.", "Electronic permittivity ε∞, with the ions held: 7.41 along a, 7.44 along b and 8.04 along c, with a mean of 7.63. Well below the gap and above the vibrations, the mean gives a refractive index of 2.762, and the birefringence is 0.112.", "Born charges in e, as means over directions: Hg +2.80, Cd +2.33, Se −2.55, S −2.82.", "Where the gap without exact exchange is narrow or closed, as it is here, HSE06's electronic permittivity can be far off.", "Spin–orbit coupling closes the gap in r²SCAN+rVV10, so these values, which leave it out, may be far off.", "The remaining notes are on the crystal's structure and ground state.", "In r²SCAN+rVV10, a gap as narrow as this crystal's is often half the real one, or less."]}, "run_times": {"this_property": ["HSE06 single point (12 atoms, 36 k-points): 43 s on 16 vCPUs (AMD EPYC).", "HSE06 DFPT permittivity and Born charges with their ground state (12 atoms, 36 k-points): 20 min on 32 vCPUs (AMD EPYC).", "Together these used 11 vCPU-hours."]}}